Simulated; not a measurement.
{"formula": "Ca2ZnBi2", "space_group": "P2_1/c", "property": "relaxed structure and formation energy", "method": {"name": "r²SCAN+rVV10", "program": "dft"}, "notes": ["DFT took every step of the relaxation. No distortion of lower symmetry was looked for, except any that an order of spins or orbitals brings, so the crystal may be unstable against one.", "The hull is built from a list of measured and predicted phases of these elements, in the same method. Most of those were relaxed by a learned potential and then loosely by DFT, which in a few left the potential's cell as it was.", "Without spin–orbit coupling, which lowers free atoms of Tl, Pb, Bi and Po, the cohesive energy is too high.", "A label such as Ca1 counts that element's sites, in the structure's order.", "The formation energy is relative to fcc Ca, hcp Zn and rhombohedral Bi.", "Without spin–orbit coupling, the gap in r²SCAN+rVV10 of a compound of Pb, Bi or Po can be far wider than the real one, as it is in PbTe and Bi₂Te₃.", "With spin–orbit coupling a gap in r²SCAN+rVV10 is usually too narrow, so it needn't be nearer the real one than the gap without."], "caution": "Some of these results are doubtful; see the notes after them.", "structure": {"cell": {"a": 9.283, "b": 8.057, "c": 7.826, "beta": 89.88}, "sites": [["Ca", "4e", 0.0977, 0.2423, 0.0024], ["Ca", "4e", 0.3587, 0.7179, 0.507], ["Zn", "4e", 0.3806, 0.0822, 0.6746], ["Bi", "4e", 0.1295, 0.5711, 0.2447], ["Bi", "4e", 0.3655, 0.0913, 0.2776]], "relaxed_in": "r²SCAN+rVV10", "before_relaxation": {"source": "a calculated one from the Alexandria database", "space_group": "P2_1/c", "cell": {"a": 9.4, "b": 8.168, "c": 7.933, "beta": 90.12}, "sites": [["Ca", "4e", 0.0978, 0.2417, 0.0028], ["Ca", "4e", 0.3607, 0.7182, 0.5071], ["Zn", "4e", 0.3824, 0.0818, 0.6759], ["Bi", "4e", 0.1299, 0.5719, 0.2444], ["Bi", "4e", 0.3608, 0.0903, 0.2778]]}}, "values": {"formation_energy_eV_per_atom": -0.778, "energy_above_hull_meV_per_atom": 17, "cohesive_energy_eV_per_atom": 3.02, "band_gap_eV": 0.4, "gap_is_direct": true, "least_direct_gap_eV": 0.4, "density_g_per_cm3": 6.39, "volume_Å3_per_atom": 29.27, "magnetic_order": "none", "formation_energy_with_spin_orbit_eV_per_atom": -0.756, "band_gap_with_spin_orbit_eV": 0.0, "states_at_fermi_level_with_spin_orbit_per_eV_per_atom": null, "dimensions_of_bonding": 3, "is_polar": false, "nearest_neighbours_Å": {"Zn–Bi": 2.69, "Ca–Bi": 3.19}, "neighbours": {"Ca1": "6 Bi at 3.20 to 3.51 Å and 1 Zn at 3.28 Å", "Ca2": "6 Bi at 3.19 to 3.54 Å and 4 Zn at 3.22 to 3.65 Å", "Zn": "4 Bi (3 at 2.69 to 2.77 and 1 at 3.11 Å) and 5 Ca at 3.22 to 3.65 Å", "Bi1": "1 Zn at 2.69 Å and 6 Ca at 3.19 to 3.30 Å", "Bi2": "3 Zn (1 at 2.75, 1 at 2.77 and 1 at 3.11 Å, the nearest two 119° apart) and 6 Ca at 3.27 to 3.54 Å"}, "shortest_distances_of_other_pairs_Å": {"Zn–Zn": 3.76, "Ca–Ca": 3.92}, "lowest_mixture_of_other_formulas": [{"formula": "Ca9Zn4Bi9", "space_group": "Pbam", "share_of_atoms": 0.973, "formation_energy_eV_per_atom": -0.812, "structure_is_from": "the Materials Project"}, {"formula": "Ca4Zn51", "space_group": "R-3", "share_of_atoms": 0.025, "formation_energy_eV_per_atom": -0.193, "structure_is_from": "the Materials Project"}, {"formula": "Bi", "share_of_atoms": 0.002}], "energy_above_that_mixture_meV_per_atom": 17}, "notes_on_the_results": {"notes": ["The values with spin–orbit coupling rest on a further run, with no atom moved. All the others leave it out. In our tests on four compounds of Pb, formation energies lay 0.12 eV per atom below measured enthalpies on average without the coupling, and 0.03 below with it. Its states at the Fermi level have no value with spin–orbit coupling, since the mesh of k-points doesn't resolve so few.", "With a gap as narrow as this crystal's, r²SCAN+rVV10 can put the wrong valley lowest, as it does in Ge.", "Started from a learned potential's guess instead, DFT relaxes the crystal into another form, which isn't clearly lower.", "Another structure of this formula, one from OQMD in space group Cmc2_1, lies 9 meV per atom below the crystal. That structure has a formation energy of −0.787 eV per atom and 29.2 Å³ per atom, and is listed with 10 atoms in its primitive cell. On its own mesh of k-points, that structure's gap is 0.3 eV in r²SCAN+rVV10 (a full calculation, which looks between those k-points, may find it up to 1 eV narrower, or closed).", "No moments survive from a start with parallel spins.", "The band gap is direct, at Γ.", "With spin–orbit coupling it has no gap, as the valence and conduction bands overlap by at least 0.16 eV."], "on_the_method": {"known_error": "On compounds with a large volume per atom in our tests, it missed measured formation enthalpies by 0.06 eV per atom and volumes by 1.7% on average. Its competing phases and elements may have used any of our builds. Put on one zero, their energies agreed within 0.13 meV per atom in nine of ten, but about one magnetic run in fifty ended in another state."}}, "run_times": {"relaxation_and_ground_state": ["The learned potential PET-MAD, first guess at the structure, which DFT may not use (20 atoms): 15 s on 4 vCPUs (AMD EPYC).", "r²SCAN+rVV10 single point, 7 runs (20 atoms): from 10 s (64 k-points) to 15 s (3×3×3 k-mesh, spin-polarised) on 16 vCPUs (AMD EPYC), summing to 87 s.", "r²SCAN+rVV10 single point, 2 runs (20 atoms, 24 k-points): 15 s (light settings) and 17 s on 4 vCPUs (AMD EPYC).", "r²SCAN+rVV10 relaxation, 5 runs (20 atoms): from 13 s (3×3×3 k-mesh, 5 steps) to 16 s (72 k-points, 2 steps) on 16 vCPUs (AMD EPYC), summing to 75 s.", "r²SCAN+rVV10 single point with band energies, 4 runs (20 atoms, 48 k-points): from 9 s (bands at 6 k-points) to 39 s (bands at 96 k-points) on 16 vCPUs (AMD EPYC), summing to 82 s.", "r²SCAN+rVV10+SOC single point with band energies (20 atoms, 24 k-points, bands at 12 k-points): 28 s on 16 vCPUs (AMD EPYC).", "r²SCAN+rVV10+SOC single point with density of states (20 atoms, 36 k-points, 288-point k-mesh for the density of states): 2.0 min on 16 vCPUs (AMD EPYC).", "Together these used 1.8 vCPU-hours."]}}